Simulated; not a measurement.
{"formula": "Hg2ReBr8", "space_group": "C2/m", "property": "relaxed structure and formation energy", "method": {"name": "r²SCAN+rVV10", "program": "our DFT code", "known_error": "On layered crystals in our tests, it missed measured formation enthalpies by 0.08 eV per atom and volumes by 1.9% on average. Its competing phases and elements may have used any of our builds. Put on one zero, their energies agreed within 0.13 meV per atom in nine of ten, but about one magnetic run in fifty ended in another state."}, "notes": ["The values with spin–orbit coupling rest on a further run, with no atom moved and the spins started along c. All the others leave it out. In our tests on six compounds, our DFT code and VASP differed by 0.01 eV per atom on average in the coupling's effect on the formation energy.", "The hull is built from a list of measured and predicted phases of these elements, in the same method. Most of those were relaxed by a learned potential and then loosely by DFT, which in a few left the potential's cell as it was.", "In our tests the cohesive energies of 22 transition metals missed by 0.4 eV per atom on average, and a compound carries its elements' errors in proportion.", "A label such as Br1 counts that element's sites, in the structure's order.", "The formation energy is relative to solid Hg, hcp Re and solid Br₂.", "Our list of phases has no other structure of this formula, so none was compared.", "Its gap is called direct or indirect in the zone of the magnetic cell, which is twice as large as the crystal's primitive cell and folds its bands.", "Without a U, the gap in r²SCAN+rVV10 of a compound with moments on an open d shell can be several times too narrow.", "With spin–orbit coupling a gap in r²SCAN+rVV10 is usually too narrow, so it needn't be nearer the real one than the gap without.", "The magnetic orders were compared without spin–orbit coupling, which is strong on Re, and can change which is lowest.", "r²SCAN+rVV10 can choose the wrong magnetic order, or give one to a crystal that really has none."], "structure": {"cell": {"a": 12.357, "b": 8.116, "c": 6.692, "beta": 89.52}, "sites": [["Hg", "4h", 0, -0.2816, 0.5], ["Re", "2a", 0, 0, 0], ["Br", "4i", 0.1212, 0, 0.6965], ["Br", "4i", 0.359, 0, 0.346], ["Br", "8j", 0.1177, 0.2193, 0.1502]], "relaxed_in": "r²SCAN+rVV10", "before_relaxation": {"source": "a calculated one from the Alexandria database", "space_group": "C2/m", "cell": {"a": 16.56, "b": 7.435, "c": 6.736, "beta": 95.79}, "sites": [["Hg", "4i", 0.1594, 0, 0.482], ["Re", "2a", 0, 0, 0], ["Br", "4i", 0.1403, 0, 0.8732], ["Br", "4i", 0.2999, 0, 0.3659], ["Br", "8j", 0.0505, 0.238, 0.248]]}}, "values": {"formation_energy_eV_per_atom": -0.458, "energy_above_hull_meV_per_atom": 16, "cohesive_energy_eV_per_atom": 2.4, "band_gap_eV": 1.26, "gap_is_direct": false, "least_direct_gap_eV": 1.28, "density_g_per_cm3": 6.07, "volume_Å3_per_atom": 30.5, "magnetic_order": "antiferromagnetic", "kind_of_order_is_decided_in_this_method": true, "net_moment_μB_per_formula_unit": 0.0, "formation_energy_with_spin_orbit_eV_per_atom": -0.447, "band_gap_with_spin_orbit_eV": 1.13, "dimensions_of_bonding": 2, "is_polar": false, "nearest_neighbours_Å": {"Re–Br": 2.51, "Hg–Br": 2.7}, "neighbours": {"Hg": "6 Br (2 at 2.70, 2 at 2.79 and 2 at 3.04 Å) [HgBr₆ octahedron, uneven bonds, angles 76 to 98°]", "Re": "6 Br at 2.51 Å [ReBr₆ octahedron]", "Br1": "1 Re at 2.51 Å and 2 Hg at 3.04 Å", "Br2": "2 Hg at 2.70 Å (82° apart)", "Br3": "1 Re at 2.51 Å and 1 Hg at 2.79 Å (Re–Br–Hg 99°)"}, "shortest_distances_of_other_pairs_Å": {"Hg–Hg": 3.54}, "lowest_mixture_of_other_formulas": [{"formula": "HgBr2", "space_group": "Cmc2_1", "share_of_atoms": 0.545, "formation_energy_eV_per_atom": -0.542, "structure_is_from": "the Materials Project"}, {"formula": "ReBr4", "space_group": "P2/c", "share_of_atoms": 0.455, "formation_energy_eV_per_atom": -0.393, "structure_is_by_analogy": true}], "energy_above_that_mixture_meV_per_atom": 16}, "notes_on_the_results": {"notes": ["DFT reaches this structure both by itself and after a learned potential has taken the relaxation's first steps. No distortion of lower symmetry was looked for, except any that an order of spins or orbitals brings, so the crystal may be unstable against one.", "Through its 6 Br, Hg shares edges with 2 Hg and 2 Re. Through its 6 Br, Re shares edges with 4 Hg.", "The strongest bonds, judged by their lengths, form layers, and the shortest contact between those is Br–Br at 3.72 Å."]}, "run_times": {"relaxation_and_ground_state": ["The learned potential PET-MAD, first guess at the structure, which DFT may not use (11 atoms): 9 s on 4 vCPUs (Intel Xeon).", "Our DFT code, r²SCAN+rVV10 single point, 3 runs (11 atoms): from 8 s (50 k-points, light settings) to 10 s (36 k-points, spin-polarised) on 4 vCPUs (Intel Xeon), summing to 27 s.", "Our DFT code, r²SCAN+rVV10 single point, 28 runs (spin-polarised): from 7 s (11 atoms, 50 k-points, light settings) to 24 s (22 atoms, 64 k-points, light settings) on 16 vCPUs (Intel Xeon), summing to 6.3 min.", "Our DFT code, r²SCAN+rVV10 relaxation, 9 runs (spin-polarised): from 6 s (11 atoms, 24 k-points, 2 steps) to 1.8 min (22 atoms, 75 k-points, 14 steps) on 16 vCPUs (Intel Xeon), summing to 6.8 min.", "Our DFT code, r²SCAN+rVV10 single point with band energies, 3 runs (22 atoms, spin-polarised): from 20 s (12 k-points, bands at 13 k-points) to 76 s (75 k-points, bands at 96 k-points) on 16 vCPUs (Intel Xeon), summing to 2.8 min.", "Our DFT code, r²SCAN+rVV10+SOC single point with band energies, 2 runs (22 atoms, 12 k-points): 49 s (with a search for the band edges over many further k-points) and 77 s (bands at 13 k-points) on 16 vCPUs (Intel Xeon).", "Together these used 4.8 vCPU-hours."]}}